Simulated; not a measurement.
{"formula": "C18H13BF2N2O3", "space_group": "P-1", "property": "band gap", "method": {"name": "HSE06, without phonons or spin–orbit coupling, but for the values that name the coupling", "program": "dft", "known_error": ""}, "notes": ["HSE06's band edges were sought on its k-mesh, at points where the ground state's bands lie at or near their edges, and where its own levels pointed to a narrower gap. So a place that symmetry doesn't fix is usually taken from those bands, and is only rough.", "Coordinates of k are in the reciprocal axes of the conventional cell."], "structure": {"cell": {"a": 8.258, "b": 8.204, "c": 11.063, "alpha": 100.53, "beta": 92.23, "gamma": 92.91}, "sites": [["C", "2i", 0.0101, 0.077, 0.354], ["C", "2i", 0.0277, 0.9596, 0.2466], ["C", "2i", 0.0914, 0.5014, 0.1969], ["C", "2i", 0.1072, 0.1214, 0.8191], ["C", "2i", 0.1295, 0.2912, 0.5102], ["C", "2i", 0.1446, 0.8958, 0.6024], ["C", "2i", 0.2435, 0.6001, 0.2301], ["C", "2i", 0.2646, 0.0924, 0.7778], ["C", "2i", 0.279, 0.9809, 0.6669], ["C", "2i", 0.3119, 0.136, 0.058], ["C", "2i", 0.3207, 0.6397, 0.348], ["C", "2i", 0.3703, 0.6262, 0.7336], ["C", "2i", 0.3744, 0.1967, 0.1761], ["C", "2i", 0.4077, 0.1754, 0.8472], ["C", "2i", 0.42, 0.1936, 0.9765], ["C", "2i", 0.46, 0.7353, 0.3383], ["C", "2i", 0.467, 0.7532, 0.2135], ["C", "2i", 0.4786, 0.7134, 0.8344], ["H", "2i", 0.0443, 0.3771, 0.4838], ["H", "2i", 0.0478, 0.4786, 0.0996], ["H", "2i", 0.0885, 0.2436, 0.5905], ["H", "2i", 0.0914, 0.2131, 0.9008], ["H", "2i", 0.1483, 0.9339, 0.2158], ["H", "2i", 0.1611, 0.8071, 0.5195], ["H", "2i", 0.2031, 0.0576, 0.0309], ["H", "2i", 0.2489, 0.3547, 0.5299], ["H", "2i", 0.2579, 0.5648, 0.7581], ["H", "2i", 0.282, 0.5952, 0.4287], ["H", "2i", 0.3234, 0.1825, 0.2621], ["H", "2i", 0.3983, 0.9529, 0.6345], ["H", "2i", 0.4491, 0.2181, 0.5896], ["B", "2i", 0.2947, 0.6533, 0.0089], ["O", "2i", 0.0142, 0.4469, 0.2741], ["O", "2i", 0.1466, 0.1576, 0.4089], ["O", "2i", 0.4025, 0.6225, 0.6263], ["N", "2i", 0.3326, 0.6688, 0.1491], ["N", "2i", 0.4513, 0.7168, 0.9552], ["F", "2i", 0.1663, 0.7506, 0.9885], ["F", "2i", 0.2542, 0.4886, 0.9555]], "relaxed_in": "r²SCAN+rVV10", "starting_structure": "a measured one from the Crystallography Open Database"}, "values": {"band_gap_eV": 2.1, "gap_type": "indirect, but nearly direct", "valence_top_at": "zone-boundary point k = (0, 0.5, −0.5)", "conduction_bottom_at": "zone-boundary point k = (0.5, −0.5, 0)", "least_direct_gap_eV": 2.11, "least_direct_gap_at": "near k = (−0.26, 0.29, 0.03)", "band_gap_with_spin_orbit_eV": 2.1}, "ground_state": {"method": "r²SCAN+rVV10", "program": "dft", "energy_above_hull_meV_per_atom": 272, "band_gap_eV": 1.57, "magnetic_order": "none"}, "notes_on_the_results": {"notes": ["Spin–orbit coupling doesn't change the gap in r²SCAN on this structure, and so is taken not to change HSE06's.", "The remaining notes are on the crystal's structure and ground state.", "Its volume ends 5% smaller than in the measured structure from which it began. The calculation leaves out thermal and zero-point expansion."]}, "run_times": {"this_property": ["HSE06 single point with band energies (78 atoms, 12 k-points, bands at 7 k-points): 67 s on 32 vCPUs (AMD EPYC).", "r²SCAN single point, 2 runs (78 atoms): 10 s (12 k-points) and 15 s (60 k-points) on 16 vCPUs (AMD EPYC).", "r²SCAN single point with band energies, 2 runs (78 atoms, 12 k-points): 22 s (bands at 84 k-points) and 32 s (bands at 59 k-points) on 16 vCPUs (AMD EPYC).", "r²SCAN+SOC single point with band energies (78 atoms, 12 k-points, with a search for the band edges over many further k-points): 29 s on 16 vCPUs (AMD EPYC).", "Together these used 65 vCPU-minutes.", "Of these, the runs added for a study of the band edges with spin–orbit coupling (methods run: r²SCAN, r²SCAN+SOC) used 29 vCPU-minutes.", "A calculation may also rest on runs that weren't added for it."]}}